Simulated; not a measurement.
{"material": "monolayer PtSe₂ on Td-WTe₂", "family": "contacts to monolayer semiconductors", "design": {"channel": "PtSe2", "contact": "Td-WTe2", "face": null}, "system": "monolayer PtSe₂ on Td-WTe₂", "channel": "PtSe₂", "contact": "Td-WTe₂", "contact_structure": "Td, of 1T′ sheets", "contact_face": "(001)", "method": "One unstrained sheet on a slab of the contact, relaxed in r²SCAN+rVV10 by our DFT code, with 0.1 eV of Gaussian smearing, from a structure that the learned potential PET-MAD had chosen and relaxed. The free sheet's HSE06 band edges, with spin–orbit shifts from r²SCAN in VASP, are placed by the electrostatic potential at the sheet's innermost atoms. The values are the cells' weighted mean.", "check_against_measurements": {"summary": "Against published spectra of 18 monolayers on clean conductors (such as those of Bruix et al.), hole barriers were 0.20 eV off (root mean square, and 0.64 at worst), and the change from one channel to another 0.13 eV off, while three monolayer transistors' electron barriers (Xing et al. and Liu et al.) were 0.16 to 0.63 eV under the calculated ones. The change from one contact to another is much less sure: in those spectra it was 0.23 eV off, no better than predicting no change (0.20), and in devices, mostly of thicker flakes that were calculated as one sheet, it was 0.34 eV off against 0.42, a gain that rests on one laboratory's series, with only 5 of 14 large calculated changes measured at half their size or more. One more measured contact gave no result, as its relaxation didn't settle. A later comparison, with one spectrum each of MoSSe, WSSe, PtTe₂, phosphorene, arsenene and PbI₂ (such as that of Sakano et al.), was worse: their hole barriers were 0.38 eV off (0.73 for phosphorene), and a change of channel 0.41 eV, against 0.73 for predicting none. Beyond those, only the dichalcogenides of Mo and W, PtSe₂, InSe and GaSe were compared. The other properties, the metallic compounds and most of the other contacts weren't.", "properties": {"electron barrier": {"bar": "missed, with an error of 0.23 eV in a change of contact in spectra, against 0.20 for predicting no change, though it met the bar in devices and, over all the spectra, for a change of channel", "least_change_taken_as_resolved": "0.45 eV"}, "hole barrier": {"bar": "missed, with an error of 0.23 eV in a change of contact in spectra, against 0.20 for predicting no change, though it met the bar in devices and, over all the spectra, for a change of channel", "least_change_taken_as_resolved": "0.45 eV"}}, "failed": {"a barrier's change between two contacts, against spectra": "an error in a change of 0.23 eV, against a bar of 0.40 and 0.20 for predicting no change, though it beat that against devices"}}, "limits": "This is an ideal, clean and static contact to an undoped sheet, unlike a metal that is evaporated straight onto one. The free sheet's edges are moved rigidly, which leaves out the contact's screening of the gap and the mixing of their states. Barriers read from transistors can be far lower. Only pure Fe, Co and Ni have spin, and no charge density wave is looked for, though a contact's free top layer can relax into one. The sheet can shift one thin slab's work function by up to about 0.3 eV.", "definitions": "The electron barrier is the sheet's conduction edge less the Fermi level, and the hole barrier the Fermi level less its valence edge. The spacing is between the two facing planes of atoms. The work of separation parts the two without letting either relax.", "free_sheet": {"structure": "1T", "lattice_A": [3.684, 3.684], "ionisation_energy_eV": 5.874, "electron_affinity_eV": 4.133}, "values": {"electron_barrier_eV": 0.758, "hole_barrier_eV": 0.984, "work_function_of_slab_underside_eV": 4.695, "vacuum_level_change_on_adding_sheet_eV": 0.2, "rigid_work_of_separation_J_per_m2": 0.257, "spacing_between_outer_planes_A": 3.408}, "cells": [{"contact_thickness": "2 layers", "contact_strains": [0.0372, -0.0194], "area_A2": 223.37, "weight": 1, "values": {"electron_barrier_eV": 0.758, "hole_barrier_eV": 0.984, "work_function_of_slab_underside_eV": 4.695, "vacuum_level_change_on_adding_sheet_eV": 0.2, "rigid_work_of_separation_J_per_m2": 0.257, "spacing_between_outer_planes_A": 3.408}, "largest_force_eV_per_A": 0.022, "structure_from_learned_potential": {"cell_A": [[-1.842, 9.572, 0.0], [-22.107, -6.382, 0.0], [0.0, 0.0, 31.59]], "symbols": ["Pt", "Se", "Se", "Pt", "Se", "Se", "Pt", "Se", "Se", "Pt", "Se", "Se", "Pt", "Se", "Se", "Pt", "Se", "Se", "Pt", "Se", "Se", "Pt", "Se", "Se", "Pt", "Se", "Se", "Pt", "Se", "Se", "Pt", "Se", "Se", "Pt", "Se", "Se", "Pt", "Se", "Se", "Pt", "Se", "Se", "Pt", "Se", "Se", "Pt", "Se", "Se", "Pt", "Se", "Se", "Pt", "Se", "Se", "Pt", "Se", "Se", "Te", "Te", "Te", "Te", "Te", "Te", "Te", "Te", "Te", "Te", "Te", "Te", "Te", "Te", "Te", "Te", "Te", "Te", "Te", "Te", "W", "W", "W", "W", "W", "W", "W", "W", "W", "W", "W", "W", "W", "W", "W", "W", "W", "W", "W", "W", "Te", "Te", "Te", "Te", "Te", "Te", "Te", "Te", "Te", "Te", "Te", "Te", "Te", "Te", "Te", "Te", "Te", "Te", "Te", "Te", "Te", "Te", "Te", "Te", "Te", "Te", "Te", "Te", "Te", "Te", "Te", "Te", "Te", "Te", "Te", "Te", "Te", "Te", "Te", "Te", "W", "W", "W", "W", "W", "W", "W", "W", "W", "W", "W", "W", "W", "W", "W", "W", "W", "W", "W", "W", "Te", "Te", "Te", "Te", "Te", "Te", "Te", "Te", "Te", "Te", "Te", "Te", "Te", "Te", "Te", "Te", "Te", "Te", "Te", "Te"], "positions_A": [[-23.049, -3.636, 23.062], [-23.018, -1.505, 24.39], [-21.208, -2.591, 21.697], [-24.893, -0.446, 23.1], [-24.863, 1.683, 24.431], [-23.077, 0.605, 21.726], [-19.358, -3.659, 23.024], [-19.371, -1.534, 24.358], [-17.48, -2.61, 21.738], [-21.199, -0.457, 23.018], [-21.198, 1.668, 24.356], [-19.329, 0.592, 21.706], [-23.05, 2.735, 23.044], [-23.038, 4.866, 24.371], [-21.21, 3.78, 21.694], [-15.664, -3.671, 23.091], [-15.706, -1.551, 24.439], [-13.79, -2.6, 21.819], [-17.508, -0.476, 23.055], [-17.54, 1.649, 24.39], [-15.634, 0.592, 21.775], [-19.354, 2.721, 23.025], [-19.378, 4.836, 24.377], [-17.478, 3.789, 21.742], [-13.829, -0.481, 23.161], [-13.866, 1.644, 24.502], [-11.962, 0.584, 21.902], [-15.664, 2.715, 23.113], [-15.698, 4.833, 24.468], [-13.774, 3.782, 21.866], [-10.14, -0.472, 23.242], [-10.151, 1.651, 24.59], [-8.308, 0.617, 21.926], [-11.98, 2.713, 23.228], [-12.005, 4.842, 24.562], [-10.141, 3.791, 21.914], [-13.822, 5.907, 23.189], [-13.854, 8.028, 24.534], [-11.968, 6.984, 21.894], [-6.462, -0.449, 23.238], [-6.432, 1.689, 24.558], [-4.658, 0.606, 21.846], [-8.309, 2.733, 23.256], [-8.294, 4.87, 24.578], [-6.512, 3.793, 21.891], [-10.148, 5.918, 23.249], [-10.139, 8.048, 24.585], [-8.328, 7.001, 21.928], [-2.788, -0.449, 23.139], [-2.752, 1.693, 24.451], [-0.983, 0.61, 21.771], [-4.625, 2.744, 23.158], [-4.588, 4.873, 24.49], [-2.819, 3.815, 21.778], [-6.466, 5.928, 23.204], [-6.434, 8.06, 24.532], [-4.665, 6.99, 21.816], [0.161, -0.044, 18.485], [-2.666, 2.146, 18.409], [-5.346, 4.493, 18.538], [-9.114, -0.649, 18.506], [-8.223, 6.628, 18.384], [-11.821, 1.609, 18.504], [-15.514, -3.489, 18.539], [-14.678, 3.759, 18.393], [-18.361, -1.321, 18.406], [-21.085, 0.956, 18.489], [-2.166, 5.898, 17.929], [-4.952, 8.101, 17.816], [-5.907, 0.82, 17.916], [-11.446, 5.253, 17.82], [-8.575, 3.018, 17.928], [-12.31, -2.064, 17.944], [-17.881, 2.423, 17.905], [-15.08, 0.132, 17.815], [-18.714, -4.95, 17.912], [-21.573, -2.736, 17.786], [-22.839, 1.558, 16.501], [-1.563, 0.534, 16.499], [-4.514, 2.9, 16.522], [-8.216, -2.192, 16.493], [-7.068, 5.002, 16.52], [-10.879, -0.014, 16.532], [-16.504, 4.514, 16.506], [-13.537, 2.143, 16.504], [-17.221, -2.952, 16.524], [-20.183, -0.598, 16.488], [-20.996, -5.109, 16.309], [-1.868, 3.64, 16.298], [-4.424, 5.752, 16.305], [-8.212, 0.709, 16.31], [-5.535, -1.454, 16.317], [-10.864, 2.89, 16.323], [-14.562, -2.22, 16.312], [-13.845, 5.252, 16.304], [-17.504, 0.146, 16.317], [-20.189, 2.314, 16.295], [-3.049, 7.831, 14.925], [-3.994, 0.549, 15.028], [-6.775, 2.746, 14.917], [-10.512, -2.33, 14.933], [-9.475, 5.01, 15.025], [-13.181, -0.134, 14.939], [-18.762, 4.36, 14.907], [-15.968, 2.155, 15.025], [-19.615, -2.971, 15.021], [-22.48, -0.754, 14.916], [-21.945, 2.914, 14.304], [-0.726, 2.015, 14.409], [-3.581, 4.165, 14.287], [-7.246, -0.881, 14.32], [-6.268, 6.497, 14.417], [-9.972, 1.322, 14.327], [-13.709, -3.792, 14.286], [-12.698, 3.628, 14.418], [-16.398, -1.474, 14.417], [-19.214, 0.718, 14.316], [-1.597, 6.881, 11.144], [-2.518, -0.458, 11.144], [-5.281, 1.776, 11.144], [-10.808, 6.243, 11.144], [-8.045, 4.01, 11.144], [-11.729, -1.096, 11.144], [-17.256, 3.371, 11.144], [-14.492, 1.138, 11.144], [-18.177, -3.968, 11.144], [-20.94, -1.734, 11.144], [-21.422, -5.432, 10.527], [-2.078, 3.183, 10.527], [-4.842, 5.417, 10.527], [-8.526, 0.311, 10.527], [-7.605, 7.65, 10.527], [-11.289, 2.545, 10.527], [-14.974, -2.56, 10.527], [-14.053, 4.778, 10.527], [-17.737, -0.327, 10.527], [-20.5, 1.907, 10.527], [-2.616, 8.5, 9.175], [-3.537, 1.161, 9.175], [-6.301, 3.395, 9.175], [-9.985, -1.711, 9.175], [-9.064, 5.628, 9.175], [-12.748, 0.523, 9.175], [-16.433, -4.582, 9.175], [-15.512, 2.756, 9.175], [-19.196, -2.349, 9.175], [-21.96, -0.115, 9.175], [-2.544, 5.569, 8.965], [-5.307, 7.803, 8.965], [-6.228, 0.464, 8.965], [-11.755, 4.931, 8.965], [-8.991, 2.698, 8.965], [-12.676, -2.408, 8.965], [-18.202, 2.06, 8.965], [-15.439, -0.174, 8.965], [-19.124, -5.279, 8.965], [-21.887, -3.046, 8.965], [-22.425, 2.272, 7.601], [-1.239, 1.314, 7.601], [-4.003, 3.548, 7.601], [-7.687, -1.558, 7.601], [-6.766, 5.781, 7.601], [-10.45, 0.676, 7.601], [-15.977, 5.143, 7.601], [-13.214, 2.91, 7.601], [-16.898, -2.196, 7.601], [-19.661, 0.038, 7.601], [-3.566, 7.184, 7.0], [-4.487, -0.155, 7.0], [-7.25, 2.079, 7.0], [-10.935, -3.026, 7.0], [-10.014, 4.312, 7.0], [-13.698, -0.793, 7.0], [-19.225, 3.674, 7.0], [-16.461, 1.441, 7.0], [-20.146, -3.665, 7.0], [-22.909, -1.431, 7.0]]}, "structure_after_dft": {"cell_A": [[-1.842, 9.572, 0.0], [-22.107, -6.382, 0.0], [0.0, 0.0, 31.59]], "symbols": ["Pt", "Se", "Se", "Pt", "Se", "Se", "Pt", "Se", "Se", "Pt", "Se", "Se", "Pt", "Se", "Se", "Pt", "Se", "Se", "Pt", "Se", "Se", "Pt", "Se", "Se", "Pt", "Se", "Se", "Pt", "Se", "Se", "Pt", "Se", "Se", "Pt", "Se", "Se", "Pt", "Se", "Se", "Pt", "Se", "Se", "Pt", "Se", "Se", "Pt", "Se", "Se", "Pt", "Se", "Se", "Pt", "Se", "Se", "Pt", "Se", "Se", "Te", "Te", "Te", "Te", "Te", "Te", "Te", "Te", "Te", "Te", "Te", "Te", "Te", "Te", "Te", "Te", "Te", "Te", "Te", "Te", "W", "W", "W", "W", "W", "W", "W", "W", "W", "W", "W", "W", "W", "W", "W", "W", "W", "W", "W", "W", "Te", "Te", "Te", "Te", "Te", "Te", "Te", "Te", "Te", "Te", "Te", "Te", "Te", "Te", "Te", "Te", "Te", "Te", "Te", "Te", "Te", "Te", "Te", "Te", "Te", "Te", "Te", "Te", "Te", "Te", "Te", "Te", "Te", "Te", "Te", "Te", "Te", "Te", "Te", "Te", "W", "W", "W", "W", "W", "W", "W", "W", "W", "W", "W", "W", "W", "W", "W", "W", "W", "W", "W", "W", "Te", "Te", "Te", "Te", "Te", "Te", "Te", "Te", "Te", "Te", "Te", "Te", "Te", "Te", "Te", "Te", "Te", "Te", "Te", "Te"], "positions_A": [[-23.053, -3.64, 23.032], [-23.016, -1.507, 24.347], [-21.218, -2.596, 21.662], [-24.894, -0.448, 23.074], [-24.86, 1.685, 24.392], [-23.088, 0.6, 21.682], [-19.363, -3.661, 22.984], [-19.373, -1.532, 24.304], [-17.487, -2.615, 21.69], [-21.204, -0.46, 22.974], [-21.198, 1.667, 24.298], [-19.337, 0.592, 21.656], [-23.053, 2.733, 23.001], [-23.036, 4.861, 24.323], [-21.212, 3.785, 21.649], [-15.668, -3.67, 23.045], [-15.71, -1.55, 24.384], [-13.79, -2.595, 21.776], [-17.514, -0.476, 23.006], [-17.545, 1.647, 24.335], [-15.633, 0.594, 21.733], [-19.358, 2.722, 22.976], [-19.378, 4.834, 24.322], [-17.476, 3.787, 21.693], [-13.832, -0.478, 23.121], [-13.871, 1.642, 24.46], [-11.956, 0.587, 21.869], [-15.668, 2.714, 23.074], [-15.703, 4.834, 24.418], [-13.772, 3.782, 21.838], [-10.142, -0.471, 23.212], [-10.154, 1.649, 24.556], [-8.305, 0.62, 21.903], [-11.983, 2.714, 23.2], [-12.013, 4.844, 24.524], [-10.14, 3.792, 21.89], [-13.826, 5.91, 23.152], [-13.859, 8.029, 24.49], [-11.966, 6.983, 21.864], [-6.465, -0.448, 23.218], [-6.432, 1.691, 24.527], [-4.663, 0.6, 21.822], [-8.311, 2.734, 23.233], [-8.296, 4.87, 24.551], [-6.517, 3.795, 21.866], [-10.152, 5.918, 23.226], [-10.146, 8.048, 24.555], [-8.331, 7.0, 21.917], [-2.792, -0.452, 23.114], [-2.756, 1.69, 24.415], [-0.996, 0.604, 21.737], [-4.628, 2.741, 23.13], [-4.589, 4.868, 24.456], [-2.822, 3.815, 21.754], [-6.469, 5.928, 23.184], [-6.435, 8.06, 24.504], [-4.666, 6.988, 21.793], [0.108, -0.011, 18.358], [-2.664, 2.213, 18.378], [-5.42, 4.476, 18.376], [-9.132, -0.641, 18.387], [-8.197, 6.69, 18.361], [-11.891, 1.631, 18.376], [-15.581, -3.502, 18.375], [-14.681, 3.837, 18.366], [-18.339, -1.262, 18.368], [-21.105, 0.96, 18.364], [-2.207, 5.944, 17.765], [-4.968, 8.178, 17.769], [-5.896, 0.836, 17.782], [-11.427, 5.316, 17.782], [-8.655, 3.077, 17.778], [-12.351, -2.018, 17.781], [-17.875, 2.446, 17.765], [-15.106, 0.212, 17.763], [-18.789, -4.892, 17.755], [-21.551, -2.671, 17.752], [-22.864, 1.599, 16.403], [-1.676, 0.64, 16.416], [-4.439, 2.875, 16.431], [-8.135, -2.218, 16.427], [-7.199, 5.107, 16.418], [-10.899, 0.023, 16.436], [-16.432, 4.491, 16.413], [-13.666, 2.26, 16.419], [-17.344, -2.849, 16.416], [-20.107, -0.622, 16.413], [-21.1, -5.033, 16.189], [-1.761, 3.577, 16.203], [-4.522, 5.817, 16.199], [-8.208, 0.711, 16.216], [-5.443, -1.522, 16.203], [-10.975, 2.96, 16.206], [-14.659, -2.149, 16.204], [-13.742, 5.192, 16.209], [-17.421, 0.086, 16.198], [-20.184, 2.312, 16.195], [-3.079, 7.857, 14.87], [-3.999, 0.52, 14.882], [-6.758, 2.748, 14.888], [-10.451, -2.337, 14.89], [-9.525, 4.997, 14.883], [-13.209, -0.103, 14.885], [-18.741, 4.361, 14.871], [-15.978, 2.131, 14.873], [-19.658, -2.982, 14.868], [-22.423, -0.762, 14.87], [-21.953, 2.957, 14.232], [-0.774, 1.995, 14.24], [-3.538, 4.223, 14.248], [-7.221, -0.87, 14.253], [-6.298, 6.464, 14.243], [-9.981, 1.366, 14.259], [-13.665, -3.728, 14.245], [-12.746, 3.61, 14.249], [-16.427, -1.5, 14.241], [-19.193, 0.728, 14.238], [-1.597, 6.881, 11.272], [-2.518, -0.458, 11.272], [-5.281, 1.776, 11.272], [-10.808, 6.243, 11.272], [-8.045, 4.01, 11.272], [-11.729, -1.096, 11.272], [-17.256, 3.371, 11.272], [-14.492, 1.138, 11.272], [-18.177, -3.968, 11.272], [-20.94, -1.734, 11.272], [-21.422, -5.432, 10.639], [-2.078, 3.183, 10.639], [-4.842, 5.417, 10.639], [-8.526, 0.311, 10.639], [-7.605, 7.65, 10.639], [-11.289, 2.545, 10.639], [-14.974, -2.56, 10.639], [-14.053, 4.778, 10.639], [-17.737, -0.327, 10.639], [-20.5, 1.907, 10.639], [-2.616, 8.5, 9.314], [-3.537, 1.161, 9.314], [-6.301, 3.395, 9.314], [-9.985, -1.711, 9.314], [-9.064, 5.628, 9.314], [-12.748, 0.523, 9.314], [-16.433, -4.582, 9.314], [-15.512, 2.756, 9.314], [-19.196, -2.349, 9.314], [-21.96, -0.115, 9.314], [-2.544, 5.569, 9.094], [-5.307, 7.803, 9.094], [-6.228, 0.464, 9.094], [-11.755, 4.931, 9.094], [-8.991, 2.698, 9.094], [-12.676, -2.408, 9.094], [-18.202, 2.06, 9.094], [-15.439, -0.174, 9.094], [-19.124, -5.279, 9.094], [-21.887, -3.046, 9.094], [-22.425, 2.272, 7.749], [-1.239, 1.314, 7.749], [-4.003, 3.548, 7.749], [-7.687, -1.558, 7.749], [-6.766, 5.781, 7.749], [-10.45, 0.676, 7.749], [-15.977, 5.143, 7.749], [-13.214, 2.91, 7.749], [-16.898, -2.196, 7.749], [-19.661, 0.038, 7.749], [-3.566, 7.184, 7.141], [-4.487, -0.155, 7.141], [-7.25, 2.079, 7.141], [-10.935, -3.026, 7.141], [-10.014, 4.312, 7.141], [-13.698, -0.793, 7.141], [-19.225, 3.674, 7.141], [-16.461, 1.441, 7.141], [-20.146, -3.665, 7.141], [-22.909, -1.431, 7.141]]}}], "run_times": ["starting structure from the learned potential PET-MAD (177 atoms): 75 s on 16 vCPUs (AMD EPYC).", "r²SCAN+rVV10 relaxation in our DFT code (177 atoms): 5,956 s on 60 vCPUs (AMD EPYC).", "r²SCAN+rVV10 single point in our DFT code (177 atoms): 1,045 s on 60 vCPUs (Intel Xeon).", "r²SCAN+rVV10 single points on the whole and its two parts in our DFT code (177 atoms): 420 s on 60 vCPUs (AMD EPYC)."]}